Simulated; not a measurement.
{"formula": "Sr11Mg2Si10", "space_group": "C2/m", "property": "electric field gradients and quadrupole couplings", "method": {"name": "r²SCAN", "program": "dft", "known_error": "In our tests on 74 crystals, none a known magnet or with a U, 83 quadrupole couplings lay typically 10% from the measured ones, but small ones can be far off, and in four salts with nearly degenerate d orbitals Fe's Mössbauer splittings were mostly 1.6 to 3 times too large."}, "notes": ["The gradients are for atoms at rest. Vzz is the tensor's principal value of largest size. A coupling is the size of eQVzz/h, for the isotope's tabulated quadrupole moment Q (Stone, IAEA, INDC(NDS)-0833, 2021). A site's number counts its element's sites in the structure's order.", "The gradients are those of the magnetic state, whose order, uneven filling of the orbitals or slight distortion can give a site a gradient or an asymmetry that the structure's symmetry forbids. Where it makes a site's atoms differ, the largest is given. An NQR line leaves out the hyperfine field of that order, which would split it.", "The remaining notes are on the crystal's structure and ground state.", "r²SCAN can give a metal moments that are too large, or that the real one lacks, and can choose the wrong order."], "structure": {"cell": {"a": 19.695, "b": 4.759, "c": 14.872, "beta": 112.09}, "sites": [["Sr", "2a", 0, 0, 0], ["Sr", "4i", 0.0717, 0, 0.4424], ["Sr", "4i", 0.1441, 0, 0.7162], ["Sr", "4i", 0.294, 0, 0.6223], ["Sr", "4i", 0.3425, 0, 0.8955], ["Sr", "4i", 0.4828, 0, 0.1971], ["Mg", "4i", 0.2801, 0, 0.0828], ["Si", "4i", 0.1113, 0, 0.2366], ["Si", "4i", 0.1433, 0, 0.9297], ["Si", "4i", 0.2398, 0, 0.2532], ["Si", "4i", 0.3307, 0, 0.4205], ["Si", "4i", 0.4544, 0, 0.4163]], "relaxed_in": "r²SCAN", "starting_structure": "a calculated one from the Materials Project"}, "values": {"sites": {"Sr1": {"Vzz_1e21_V_per_m2": 5.16, "asymmetry": 0.27, "isotope": "87Sr", "quadrupole_coupling_size_MHz": 38.0, "highest_NQR_line_MHz": 6.3}, "Sr2": {"Vzz_1e21_V_per_m2": -1.45, "asymmetry": 0.23, "isotope": "87Sr", "quadrupole_coupling_size_MHz": 10.7, "highest_NQR_line_MHz": 1.77}, "Sr3": {"Vzz_1e21_V_per_m2": -2.97, "asymmetry": 0.2, "isotope": "87Sr", "quadrupole_coupling_size_MHz": 21.9, "highest_NQR_line_MHz": 3.64}, "Sr4": {"Vzz_1e21_V_per_m2": 1.15, "asymmetry": 0.28, "isotope": "87Sr", "quadrupole_coupling_size_MHz": 8.46, "highest_NQR_line_MHz": 1.4}, "Sr5": {"Vzz_1e21_V_per_m2": 4.69, "asymmetry": 0.07, "isotope": "87Sr", "quadrupole_coupling_size_MHz": 34.6, "highest_NQR_line_MHz": 5.76}, "Sr6": {"Vzz_1e21_V_per_m2": 4.4, "asymmetry": 0.62, "isotope": "87Sr", "quadrupole_coupling_size_MHz": 32.5, "highest_NQR_line_MHz": 5.24}, "Mg": {"Vzz_1e21_V_per_m2": 0.62, "asymmetry": 0.15, "Vzz_axis": "towards a neighbouring Si", "isotope": "25Mg", "quadrupole_coupling_size_MHz": 3.01, "highest_NQR_line_MHz": 0.898}, "Si1": {"Vzz_1e21_V_per_m2": 3.32, "asymmetry": 0.13}, "Si2": {"Vzz_1e21_V_per_m2": -1.63, "asymmetry": 0.32}, "Si3": {"Vzz_1e21_V_per_m2": -3.7, "asymmetry": 0.64}, "Si4": {"Vzz_1e21_V_per_m2": 2.96, "asymmetry": 0.73}, "Si5": {"Vzz_1e21_V_per_m2": -3.41, "asymmetry": 0.71}}}, "ground_state": {"method": "r²SCAN", "program": "dft", "energy_above_hull_meV_per_atom": 6, "magnetic_order": "ferromagnetic", "kind_of_order_is_decided_in_this_method": false}, "notes_on_the_results": {"notes": ["At Sr1, Sr2, Sr3, Sr4, Sr5, Sr6, Si1, Si2, Si3, Si4 and Si5, a coarser mesh of k-points may change the gradient by up to a quarter, or by 0.04 × 10²¹ V/m² where it is small."]}, "run_times": {"this_property": ["r²SCAN single point with electric field gradients, 2 runs (23 atoms, spin-polarised): 66 s (144 k-points) and 2.7 min (400 k-points) on 16 vCPUs (AMD EPYC)."]}}